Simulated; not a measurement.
{"formula": "Hg3CdS4", "space_group": "I-42m", "property": "electronic permittivity and Born charges", "method": {"name": "HSE06 perturbation theory, with the ions held, on the structure from r²SCAN+rVV10", "program": "dft", "known_error": "In our tests of HSE06 on 19 crystals without moments, the electronic permittivity was typically 2% from the measured one, and at worst 35% too low."}, "notes": ["The structure's stability wasn't tested in HSE06.", "The remaining notes are on the crystal's structure and ground state.", "The ground state's two gaps alone don't show whether spin–orbit coupling has inverted the bands."], "caution": "Some of these results are doubtful; see the notes after them.", "structure": {"cell": {"a": 5.883, "c": 11.767}, "sites": [["Hg", "2a", 0, 0, 0], ["Hg", "4d", 0, 0.5, 0.25], ["Cd", "2b", 0, 0, 0.5], ["S", "8i", 0.2484, 0.2484, 0.3758]], "relaxed_in": "r²SCAN+rVV10", "starting_structure": "a calculated one from the Alexandria database"}, "values": {"electronic_permittivity": null, "refractive_index": null, "principal_refractive_indices": null, "birefringence": null, "reflectance_below_the_gap": null, "electronic_polarisability_Å3_per_formula_unit": null, "electronic_permittivity_tensor": null, "born_charges_e": null}, "ground_state": {"method": "r²SCAN+rVV10", "program": "dft", "energy_above_hull_meV_per_atom": 35, "magnetic_order": "none"}, "notes_on_the_results": {"notes": ["The numbers that follow are only as calculated, and are too unsure to count as results. The response to a field didn't converge with the k-points of our usual mesh, and no finer one was run.", "Electronic permittivity ε∞, with the ions held: 6.90 in the plane of a and b and 6.90 along c, with a mean of 6.90. Well below the gap and above the vibrations, the mean gives a refractive index of 2.627, and the birefringence is 0.000.", "Born charges in e, as means over directions: Hg1 +2.79, Hg2 +2.80, Cd +2.31, S −2.67.", "Where the gap without exact exchange is narrow or closed, as it is here, HSE06's electronic permittivity can be far off.", "Spin–orbit coupling may invert the bands, and these values, which leave it out, could then be far off.", "The remaining notes are on the crystal's structure and ground state.", "In r²SCAN+rVV10, a gap as narrow as this crystal's is often half the real one, or less."]}, "run_times": {"this_property": ["HSE06 single point (8 atoms, 36 k-points): 14 s on 16 vCPUs (AMD EPYC).", "HSE06 DFPT permittivity and Born charges with their ground state (8 atoms, 36 k-points): 11 min on 16 vCPUs (AMD EPYC).", "Together these used 3.1 vCPU-hours."]}}